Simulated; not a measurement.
{"formula": "BiSb3Se6", "space_group": "P2_1/m", "property": "point defect", "of": {"defect": "F on Se's site", "site": ["Se", "2e", 0.7589, 0.25, 0.2428]}, "method": {"name": "r²SCAN+rVV10 supercell at one k-point, searched from several starting structures in PBEsol, corrected for its size, and set against HSE06's band edges", "program": "VASP 6.6.1, with our DFT code for the band edges and the permittivity, and pydefect 0.10.1 for the correction"}, "notes": ["F₂ is taken as no richer than at 1000 K and 1 bar, and all else is at 0 K.", "Only the nearest neighbours are listed, so longer bonds may be left out.", "The remaining notes are on the crystal's structure and ground state.", "The ground state's band edges weren't searched for again with spin–orbit coupling, so its gap with that may be too wide. The ground state's two gaps alone don't show whether spin–orbit coupling has inverted the bands.", "Without spin–orbit coupling, the gap in r²SCAN+rVV10 of a compound of Pb, Bi or Po can be far wider than the real one, as it is in PbTe and Bi₂Te₃.", "With spin–orbit coupling a gap in r²SCAN+rVV10 is usually too narrow, unless the bands are inverted, so it needn't be nearer the real one than the gap without."], "structure": {"cell": {"a": 11.912, "b": 4.034, "c": 12.282, "beta": 105.68}, "sites": [["Bi", "2e", 0.1757, 0.25, 0.4963], ["Sb", "2e", 0.3521, 0.25, 0.9323], ["Sb", "2e", 0.5865, 0.25, 0.6448], ["Sb", "2e", 0.9426, 0.25, 0.1678], ["Se", "2e", 0.1313, 0.25, 0.9836], ["Se", "2e", 0.2521, 0.25, 0.2946], ["Se", "2e", 0.5859, 0.25, 0.9066], ["Se", "2e", 0.6128, 0.25, 0.4397], ["Se", "2e", 0.7589, 0.25, 0.2428], ["Se", "2e", 0.975, 0.25, 0.6204]], "relaxed_in": "r²SCAN+rVV10", "starting_structure": "a calculated one from the Alexandria database"}, "values": {"host_band_gap_eV": 0.83, "stable_charges": [1, -1], "transition_levels": [{"charges": "+1/-1", "above_valence_band_eV": 0.71, "below_conduction_band_eV": 0.12}], "formation_energy_with_fermi_level_at_valence_band_top_eV": {"+1": 0.17, "-1": 1.59}, "formation_energy_with_fermi_level_in_mid_gap_eV": 0.59, "growth_for_these_energies": {"favours_the_defect": "most", "chemical_potentials_from_elements_at_0_K_eV": {"F": -3.44, "Se": -0.48}, "in_equilibrium_with": ["the phases into which the crystal would decompose, in its place", "elemental Sb", "solid Bi₂Se₃ from the Materials Project", "solid Sb₂Se₃ from the Materials Project", "solid BiF₃ from the Materials Project"]}}, "ground_state": {"method": "r²SCAN+rVV10", "program": "our DFT code", "energy_above_hull_meV_per_atom": 23, "magnetic_order": "none"}, "notes_on_the_results": {"notes": ["Charges from +1 to −1 were calculated, in a supercell of 60 atoms whose images lie 11.9 Å apart. There, at one mean-value k-point, away from Γ, VASP relaxed 13 defect structures with PBEsol, and then, with r²SCAN+rVV10, the best at each charge that the defect held. A relaxation stops, often at its first step in the second functional, once it is predicted to gain under 4 meV more in the first or 8 meV in the second, and that gain is counted. One that runs out of steps may have up to 50 meV left. The size correction (after Kumagai and Oba) uses a static permittivity of 31 to 135 by axis. Of three sites it is on the one that is lowest at a charge of +1, by 0.04 and 0.16 eV in PBEsol. Its other charges were started only there, and on another site its levels may differ. Of the six sites that Se has, only three were calculated.", "Aligned by the mean electrostatic potential, HSE06's valence-band top lies 0.16 eV below r²SCAN+rVV10's, and its conduction-band bottom 0.12 eV above r²SCAN+rVV10's, whose gap is 0.55 eV with the supercell's settings. These values leave out spin–orbit coupling, which narrows the ground state's gap by 0.24 eV. Unless it is said below, a deep level stays put while those edges move, so its depth changes by that edge's shift.", "The level (+1/−1) takes more than one electron at once (negative U), and there the charge 0 lies 0.12 eV higher by a hydrogen-like estimate.", "At a charge of +1, it has 3 Sb at 2.00 to 3.02 Å, where Se had 3 Sb at 2.59 to 2.98 Å, and lies 0.9 Å off the site. At a charge of −1, it has 1 Sb at 2.17 Å and 1 Bi at 2.49 Å, where Se had 3 Sb at 2.59 to 2.98 Å (of which 2 Sb are now 3.37 to 3.97 Å away), and lies 1.1 Å off the site, and one Sb atom has moved 0.9 Å towards the defect's site.", "These energies put the crystal 23 meV per atom above its competing phases of other formulas, which is within the functional's error, so it is taken as level with them, which narrows the chemical potentials' range or fixes them."], "on_the_method": {"known_error": "Twenty donors' levels were 0.15 eV from measured ones on average, but the seven deeper than 0.1 eV were 0.4 off and the worst 1.4; formation energies were 0.5 eV off for Schottky and Frenkel pairs, nearly all in halides, and a like calculation of neutral oxygen vacancies was 0.8 eV off."}}, "run_times": {"this_property": ["Our DFT code, r²SCAN single point, 2 runs (20 atoms): 9 s (18 k-points) and 41 s (72 k-points) on 4 vCPUs.", "Our DFT code, r²SCAN single point with band energies, 2 runs (20 atoms, 48 k-points): 61 s (bands at 26 k-points) and 90 s (bands at 101 k-points) on 4 vCPUs (Intel Xeon 6975P-C).", "Our DFT code, r²SCAN single point with band energies (20 atoms, 48 k-points, bands at 53 k-points): 3 s on one H100 GPU.", "Our DFT code, HSE06 single point with band energies (20 atoms, 36 k-points, bands at 7 k-points): 2.4 h on 32 vCPUs (Intel Xeon).", "Our DFT code, r²SCAN single point with band energies (20 atoms, 36 k-points, bands at 4 k-points): 65 s on 4 vCPUs (Intel Xeon).", "Our DFT code, r²SCAN DFPT Γ-point phonons, permittivity and Born charges with their ground state (20 atoms, 48 k-points, 144-point k-mesh for the density and further k-points of its own for the field's response): 6.9 min on 16 vCPUs (AMD EPYC).", "Our DFT code, r²SCAN DFPT Γ-point phonons with their ground state (20 atoms, 180 k-points): 5.4 min on 16 vCPUs (AMD EPYC).", "pydefect, finite-size charge corrections, 12 runs: 2 s each on 4 vCPUs (AMD EPYC), summing to 24 s.", "Its runs, timed or not, include those on the perfect crystal, and any on an element, but not those behind its hull of competing phases."]}}